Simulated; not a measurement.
{"formula": "CeRh2", "space_group": "Fd-3m", "property": "orbital make-up of the electronic states", "method": {"name": "r²SCAN, with Löwdin's projections of the states", "program": "our DFT code", "known_error": "In our tests on 61 crystals, our DFT code and VASP agreed within 0.05 eV on a centre and 1 point on a share nine times in ten, but another choice of orbitals often changes a share by 10 to 60% of itself, and typically moves a centre by 0.1 eV, or by 0.3 for an early metal's d and 0.7 for a metal's p."}, "notes": ["Our DFT code projects the states on free atoms' orbitals, made orthogonal by Löwdin's method, and our own script averages over energy, so counts and shares are approximate.", "A shell's centre is the mean energy of the middle 80% of its filled states, over all its element's atoms, and its marks are the means around their 10% and 90% points. Its count includes its share of the bonds, so a formally empty shell has one too.", "Energies are from the Fermi level, and states are counted down to −12 eV, or −17 for Ce 5d. A shell may have gaps between its marks, so its centre is a mean and needn't be a level. Weight in a distant band can pull a mark far out, and the centre too.", "Densities of states are of both spins, and are converged to about 5%, except beside narrow peaks and in dips. Those at the Fermi level are averaged over about 0.1 eV, so beside a steep edge they take in its tail.", "The rest of the states lies in shells that aren't named, such as most elements' outer s, or in no orbital, as between the atoms. Most metals' empty p shells aren't projected on, so their neighbours' counts and shares take in part of that weight.", "The d shell of Ce is wide enough to take in part of the neighbours' states, so its weight in the filled states and at the Fermi level can be too high.", "These states are calculated without spin–orbit coupling, which would split Ce 4f.", "The remaining notes are on the crystal's structure and ground state.", "A real form can lie above another if it is made at high pressure or temperature. DFT can also misrank two forms, as r²SCAN puts rutile above anatase, and hcp Co above bcc.", "r²SCAN leaves the 4f electron of trivalent Ce at the Fermi level, which can make an insulator a metal. A partly filled 4f shell has several states in r²SCAN, and a calculation can end in one that is up to 0.1 eV per atom above the lowest.", "r²SCAN can give a metal moments that are too large, or that the real one lacks, and can choose the wrong order."], "caution": "The crystal's structure or ground state is in some doubt; see the notes after the results.", "structure": {"origin_choice": 2, "cell": {"a": 7.559}, "sites": [["Ce", "8a", 0.125, 0.125, 0.125], ["Rh", "16d", 0.5, 0.5, 0.5]], "relaxed_in": "r²SCAN", "starting_structure": "a calculated one from the Materials Project"}, "values": {"filled_shells": {"Ce 5d": {"electrons_per_atom": 2.3, "centre_eV": -2.78, "lower_mark_eV": -4.5, "upper_mark_eV": -0.8}, "Ce 4f": {"electrons_per_atom": 1.2, "centre_eV": -0.64, "lower_mark_eV": -2.7, "upper_mark_eV": -0.1}, "Rh 4d": {"electrons_per_atom": 8.2, "centre_eV": -2.61, "lower_mark_eV": -4.4, "upper_mark_eV": -0.9}}, "states_at_the_fermi_level_per_eV_per_atom": 1.24, "mean_states_per_eV_per_atom_in_ranges_from_the_fermi_level": {"−1.5 to 0 eV": 1.41, "−0.3 to 0 eV": 1.13, "0 to 0.3 eV": 1.22, "0 to 1.5 eV": 2.69}, "shares_at_the_fermi_level_percent": {"Ce 4f": 58, "Rh 4d": 27, "Ce 5d": 11, "the rest": 4}, "states_at_the_fermi_level_per_eV_per_atom_of_its_element": {"Ce 5d": 0.4, "Ce 4f": 2.15, "Rh 4d": 0.5}}, "ground_state": {"method": "r²SCAN", "program": "our DFT code", "energy_above_hull_meV_per_atom": 19, "magnetic_order": "ferromagnetic"}, "notes_on_the_results": {"notes": ["Within 1.5 eV of the Fermi level the density of states, per eV and atom and averaged over about 0.1 eV, is highest (5.53) at +1.40 eV. Within 1.5 eV of the Fermi level it is lowest (0.56) at −0.85 eV.", "The remaining notes are on the crystal's structure and ground state.", "The crystal lies 19 meV per atom above another structure of this formula, one from our own calculations in space group I4/mmm."]}, "run_times": {"this_property": ["Our DFT code, r²SCAN single point with density of states (6 atoms, 8×8×8 k-mesh, 15×15×15 k-mesh for the density of states, spin-polarised): 77 s on 4 vCPUs (AMD EPYC)."]}}